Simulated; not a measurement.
{"formula": "Nb9WO25", "space_group": "P4/n", "property": "magnetic ground state among collinear orders", "method": {"name": "r²SCAN+U (U = 3 eV on W)", "program": "dft", "known_error": "On oxides and halides with a U in our tests, it told rightly whether a magnet has a net moment or is an antiferromagnet in 158 of 184, missed measured ordered moments by 0.3 μB on average, and gave an order to 10 of 11 that really have none. Its competing phases and elements may have used any of our builds. Put on one zero, their energies agreed within 0.13 meV per atom in nine of ten, but about one magnetic run in fifty ended in another state."}, "notes": ["The moments are spins alone, and a site's is that within a sphere whose radius is about 0.4 of its atom's shortest bond.", "A label such as Nb1 counts that element's sites, in the structure's order.", "The values with spin–orbit coupling rest on a further run, with no atom moved and the spins started along c. All the others leave it out.", "The polarisation is averaged over about 0.1 eV."], "caution": "Some of these results are doubtful; see the notes after them.", "values": {"magnetic_order": "ferromagnetic", "kind_of_order_is_decided_in_this_method": false, "net_moment_μB_per_formula_unit": 0.94, "magnetisation_T": 0.023, "site_moments_μB": {"Nb1": 0.13, "Nb2": 0.05}, "spin_polarisation_at_fermi_level_percent": 75, "with_spin_orbit": {"net_spin_moment_μB_per_formula_unit": 0.94}, "without_it_on_the_same_k_points": {"net_spin_moment_μB_per_formula_unit": 0.95}, "list_of_orders": [{"order": "parallel spins", "energy_meV_per_magnetic_atom": 0}, {"order": "no moments", "energy_meV_per_magnetic_atom": 62}]}, "structure": {"origin_choice": 2, "cell": {"a": 15.907, "c": 3.821}, "sites": [["Nb", "2c", 0.25, 0.25, 0.2733], ["Nb", "8g", 0.029, 0.1532, 0.2458], ["Nb", "8g", 0.0667, 0.6257, 0.7427], ["W", "2a", 0.25, 0.75, 0], ["O", "2c", 0.25, 0.25, 0.7526], ["O", "8g", 0.0022, 0.8611, 0.2528], ["O", "8g", 0.0286, 0.7343, 0.7488], ["O", "8g", 0.037, 0.4269, 0.2508], ["O", "8g", 0.091, 0.6014, 0.2464], ["O", "8g", 0.1327, 0.2002, 0.2475], ["O", "8g", 0.1759, 0.8073, 0.2532]], "relaxed_in": "r²SCAN+U (U = 3 eV on W)", "starting_structure": "a guess, made by putting other elements into another crystal's structure, and relaxing or resizing it with learned potentials"}, "ground_state": {"method": "r²SCAN+U", "program": "dft", "energy_above_hull_meV_per_atom": 0}, "notes_on_the_results": {"notes": ["By their coarse meshes of k-points, the list's energies can be several meV off.", "The lowest calculated mixture of competing phases rests on the fitted energy of W, with which that metal's compounds are usually off by 0.1 eV for each of its atoms, and seldom by over 0.3. Alloys and other metal-rich compounds of W are left out in r²SCAN+U, and one of them might lower the mixture.", "The magnetic order is undecided, since a rougher run with opposed spins, which are slight within the atomic spheres, ended near or below parallel spins and wasn't followed up. The values are for the lowest of the other states. The pairs that O bridges at over 140° are Nb–O–Nb at 3.82 Å (180°).", "No state is clearly lower than this one, of those found from 12 collinear starts. The list's distances and energies, per magnetic atom, are from rougher runs with fewer k-points, on the structure relaxed from parallel spins. With the two compared states relaxed and with the full k-points, the best other state lies 50 meV per magnetic atom higher. Most of the moment lies outside the spheres of the atoms that count as magnetic, so these energies aren't couplings between those atoms' spins. One rougher run, whose opposed spins are slight within the atomic spheres, ended 1.4 meV per magnetic atom above parallel spins, and isn't counted among the other states. So parallel spins may lead by less or not at all. The atoms that count as magnetic here are 1/9 of the Nb.", "The ground state's Fermi level lies about 0.2 eV above a gap of about 2.7 eV, with 2 electrons between them for every 70 atoms. A functional without exact exchange, or a high symmetry, can spread out a carrier that the real crystal traps. It isn't a half-metal: the minority spin has a gap of 2.79 eV, but the Fermi level lies 0.11 eV above it.", "The crystal comes out as a metal with its U, which suits insulators: a U favours moments, and an order of charges or orbitals that would open a gap can be missed."]}}